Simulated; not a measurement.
{"formula": "C2H7GdO8S", "space_group": "P-1", "property": "lattice thermal conductivity", "of": {"temperature_K": 600}, "method": {"name": "the phonons' Boltzmann equation with three-phonon, four-phonon and isotope scattering but none by spins, and wave-like tunnelling between branches, on forces from r²SCAN+rVV10", "program": "The DFT code, phono3py 4.13 and FourPhonon 1.3, with our own scripts for the force constants", "known_error": "In our tests near 300 K, some in PBEsol, crystals that were too anharmonic for this method or had imaginary modes came out at 0.3 to 4 times the measured value."}, "notes": ["The forces are those of the ferromagnetic state that was calculated, at 0 K. Heat that the spins carry is left out, and so is their scattering of phonons. That scattering would lower the lattice's part, above all where the spins are disordered. In our test at 300 K, MnF₂, MnO and MnTe, and NiO and Fe₂O₃ with a U, came out at 0.7 to 1.4 times their measured conductivities, but Cr₂O₃ at 3.4 times.", "An element's sites are numbered in the order in which the structure lists them.", "Wavevectors q are in the reciprocal axes of the conventional cell.", "The remaining notes are on the crystal's structure and ground state.", "The gap in r²SCAN+rVV10 is typically 20 to 30% too narrow, by our tests.", "r²SCAN+rVV10 can choose the wrong magnetic order, or give one to a crystal that really has none."], "caution": "Some of these results are doubtful; see the notes after them.", "values": {"conductivity_W_per_m_K": null}, "structure": {"cell": {"a": 6.693, "b": 6.812, "c": 8.557, "alpha": 111.68, "beta": 89.84, "gamma": 107.18}, "sites": [["Gd", "2i", 0.1185, 0.3524, 0.1323], ["H", "2i", 0.0724, 0.9794, 0.7109], ["H", "2i", 0.1155, 0.2038, 0.4268], ["H", "2i", 0.1759, 0.6812, 0.5069], ["H", "2i", 0.4036, 0.6842, 0.4486], ["H", "2i", 0.485, 0.1864, 0.2804], ["H", "2i", 0.4139, 1.0285, 0.8381], ["H", "2i", 0.4531, 0.9486, 0.3354], ["C", "2i", 0.2614, 0.8852, 0.1147], ["C", "2i", 0.4574, 0.0085, 0.2336], ["O", "2i", 0.0032, 0.1811, 0.3411], ["O", "2i", 0.1624, 0.5278, 0.7368], ["O", "2i", 0.1722, 0.6804, 0.0809], ["O", "2i", 0.1811, 0.9801, 0.0401], ["O", "2i", 0.21, 0.2594, 0.8457], ["O", "2i", 0.2524, 0.6254, 0.4119], ["O", "2i", 0.3166, 0.2498, 0.5743], ["O", "2i", 0.4885, 0.4487, 0.1681], ["S", "2i", 0.3005, 0.3986, 0.7473]], "relaxed_in": "r²SCAN+rVV10", "starting_structure": "a measured one from the Crystallography Open Database"}, "ground_state": {"method": "r²SCAN+rVV10", "program": "dft", "energy_above_hull_meV_per_atom": 31, "magnetic_order": "ferromagnetic", "kind_of_order_is_decided_in_this_method": false}, "notes_on_the_results": {"notes": ["The conductivity isn't settled, since the calculation gives its phonons a mean width of 76.1% of their frequencies, counting none as over 100%, which is too wide for the method, whose limit is 8%. That width may be the method's error, since the crystal has stiff bonds, with phonons up to 3593 cm⁻¹, and where such bonds swing, as in a molecular ion, this method can overstate four-phonon scattering. Without four-phonon scattering, whose calculated rates are unsure once they are so high, the mean width would be 7.8%. The fitted force constants give no imaginary phonon.", "Much of the heat would pass by tunnelling between modes, which this method overestimates in a crystal of weakly bound layers, chains or molecules. The solution itself came to 1.52 W/(m K), as a mean over directions. That and the figures below may be far off, and count as no values. In our tests, crystals that were too anharmonic mostly came out at 0.4 to 0.9 times their measured conductivities, but CuI at 4 times. The force constants were fitted to the forces in 142 randomly displaced supercells, with Born charges found by perturbation theory with PBEsol, on the crystal as relaxed in that.", "By direction, the solution came to 1.60 W/(m K) along a, 1.53 along b and 1.40 along c, and its principal values are 1.38, 1.53 and 1.66. The lowest lies 16° from c. The lowest isn't settled, since much of it is tunnelling between modes, which this method overestimates across weakly bound layers or chains.", "The heat capacity is 3.22 MJ/(m³ K). In displacements as large as classical thermal motion's, the cubic forces are 21% of the harmonic ones. The strongest bonds set that figure, which says little of a loosely held atom. Over all the modes, most of which carry little heat, the phonons' widths are on average 76.1% of their frequencies, and would be 7.8% without four-phonon scattering. Four-phonon collisions make 82% of the scattering of those that carry the heat.", "Half of the heat is carried by phonons below 57 cm⁻¹, and nine tenths below 1158, in a spectrum that reaches 3593 and whose widest gap runs from 1633 to 3059. Half is carried by free paths of over 0.23 nm, in modes that hold 0.48% of the heat capacity. Half is carried by phonons that are faster than 2.6 km/s, and half by those that live longer than 0.14 ps. These medians follow whichever modes still carry the heat, so more scattering can raise them.", "By frequency, in steps of 200 cm⁻¹ from zero, the shares of the heat are 58, 3, 2, 2, 1 and 29%, with 5% above 1200. By branch, counted from the lowest at each wavevector, the first 6 carry 9, 40, 8, 0, 0 and 0%, and the other 108 together 43%.", "These are the 8 modes with the largest shares of the heat on this mesh of 125 wavevectors, each with its number of equivalent wavevectors, its frequency, speed and lifetime, and their joint share: branch 2 at q = (1/5, −1/5, 0), ×2, 42 cm⁻¹, 3.4 km/s, 0.55 ps, 15.7%; branch 2 at q = (0, 0, 1/5), ×2, 24 cm⁻¹, 2.8 km/s, 0.65 ps, 10.0%; branch 1 at q = (1/5, 0, 0), ×2, 29 cm⁻¹, 2.7 km/s, 0.22 ps, 4.1%; branch 3 at q = (1/5, 0, 0), ×2, 57 cm⁻¹, 4.7 km/s, 0.05 ps, 2.8%; branch 82 at q = (0, 0, 1/5), ×2, 1107 cm⁻¹, 3.2 km/s, 0.27 ps, 2.4%; branch 3 at q = (0, 0, 1/5), ×2, 37 cm⁻¹, 4.0 km/s, 0.07 ps, 2.2%; branch 2 at q = (0, 1/5, −2/5), ×2, 47 cm⁻¹, 2.9 km/s, 0.12 ps, 1.8%; branch 2 at q = (1/5, −1/5, 1/5), ×2, 42 cm⁻¹, 3.2 km/s, 0.07 ps, 1.7%. The modes nearest Γ also stand for the longer waves that the mesh misses, so their shares, and those of the lowest frequencies, depend on the mesh. The four-phonon rates are sampled at random, so the lifetime and share of a mode that is scattered mostly that way can be far off.", "It would be 29% higher without four-phonon scattering, the same with one isotope of each element, and the same by relaxation times, which treat every collision as resisting the flow. Tunnelling between modes gives 99% of it, or 1.5 W/(m K), which is left out of the shares of the heat above. In grains of 100 nm, whose walls scatter every phonon, it is 1.52 W/(m K), or 100% as much. That includes 1.5 W/(m K) of tunnelling, which was calculated again with the walls' scattering added to the modes' widths. Of the heat in those grains, tunnelling aside, half is carried below 57 cm⁻¹ and nine tenths below 1158, and the lowest three branches carry 56%. Tunnelling isn't calculated again for the mean values without four-phonon scattering and with one isotope of each element, but is held at 1.5 W/(m K).", "By the fitted force constants, the lowest optical mode at Γ is 83 cm⁻¹, with 44% of its kinetic energy on O (11% on O7 and 11% on O6) and 39% on Gd; and the lowest mode of the waves that double the cell, at q = (0, 0, 1/2), is 29 cm⁻¹, moving the atoms mostly along b, with 48% of its kinetic energy on Gd and 32% on O. Under 40 cm⁻¹ the fit can be off by tens of cm⁻¹, and can hide a weak instability. A mode can be low because its atoms are heavy, so these shares needn't show which atom is held most loosely.", "At 600 K its phonons are strongly damped. Heat then also shifts their frequencies, which is left out, and can change the value by a third or more. The widths and the four-phonon share may be too high, and the conductivity too low, since the crystal has stiff bonds, with phonons up to 3593 cm⁻¹, and where such bonds swing, as in a molecular ion, this method can overstate four-phonon scattering. Hydrogen's zero-point motion is large, and its effect on the force constants is left out. In our test, r²SCAN gave LiH 1.5 times its measured conductivity, and NaH 3 times a pressed pellet's.", "A separate calculation of its harmonic spectrum, by frozen waves, found no imaginary mode at its own wavevectors.", "The remaining notes are on the crystal's structure and ground state.", "The magnetic order is undecided, since the lowest states are too close to rank with confidence."]}, "run_times": {"this_property": ["Drawing of randomly displaced supercells: 13 s on 4 vCPUs (AMD EPYC).", "r²SCAN+rVV10 single point, 146 runs (spin-polarised): from 11 s (114 atoms, 4 k-points) to 62 s (190 atoms, 6 k-points) on 16 vCPUs (AMD EPYC), summing to 77 min.", "PBEsol single point (38 atoms, 36 k-points, spin-polarised): 10 s on 16 vCPUs (AMD EPYC).", "PBEsol relaxation, 2 runs (38 atoms, spin-polarised): 29 s (36 k-points, 12 steps) and 31 s (120 k-points, 2 steps) on 16 vCPUs (AMD EPYC).", "PBEsol single point with band energies, 2 runs (38 atoms, 120 k-points, spin-polarised): 43 s (bands at 148 k-points) and 44 s (bands at 74 k-points) on 16 vCPUs (AMD EPYC).", "PBEsol DFPT permittivity and Born charges with their ground state (38 atoms, 36 k-points, further k-points of its own for the field's response, spin-polarised): 66 s on 16 vCPUs (AMD EPYC).", "phono3py and FourPhonon, phonon Boltzmann transport with three-phonon scattering and randomly sampled four-phonon processes, after a fit of force constants to given forces (38 atoms, 125 three-phonon q-points): 42 min on 32 vCPUs (AMD EPYC).", "Together these used 44 vCPU-hours."]}}